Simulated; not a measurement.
{"formula": "MgCdO2", "space_group": "Cm", "property": "lattice thermal conductivity", "of": {"temperature_K": 300}, "method": {"name": "the phonons' Boltzmann equation with three-phonon, four-phonon and isotope scattering, and wave-like tunnelling between branches, on forces from r²SCAN", "program": "The DFT code, phono3py 4.13 and FourPhonon 1.3, with our own scripts for the force constants", "known_error": "In our test of r²SCAN near 300 K on 44 crystals that are bonded in three dimensions, it lay typically 13% above single crystals' measured values and 50% above polycrystals', and one in ten was off by a factor of 2."}, "notes": ["Mg and Cd are ordered here on sites with like surroundings, over which a real sample may mix them at random. The conductivity is the ordered model's. Scattering by disorder is left out, so the disordered alloy's may be several times lower, above all where it mixes unlike masses.", "The conductivity is a mean over directions, for the perfect lattice as it is at 0 K, whether or not that survives to this temperature.", "The force constants were fitted to the forces in 178 randomly displaced supercells, with Born charges found by perturbation theory with r²SCAN.", "The strongest bonds set the cubic forces' share, which says little of a loosely held atom.", "The carriers' medians are weighted by the heat that each mode carries, and that of the free path needn't be the product of the other two. These medians follow whichever modes still carry the heat, so more scattering can raise them.", "Branches are counted from the lowest at each wavevector.", "The phonons' mesh has 1,350 wavevectors, and a listed mode's share of the heat is that of all its equivalent wavevectors together. The modes nearest Γ also stand for the longer waves that the mesh misses, so their shares, and those of the lowest frequencies, depend on the mesh.", "Tunnelling between branches is in the conductivity, and is left out of the shares of the heat and of the medians.", "The grains' walls are taken to scatter every phonon. The values by axis within one grain include tunnelling.", "An element's sites are numbered in the order in which the structure lists them.", "Wavevectors q are in the reciprocal axes of the conventional cell.", "The remaining notes are on the crystal's structure and ground state.", "The gap of an oxide of Zn, Cd, In or tetravalent Sn in r²SCAN is often half the real one."], "caution": "The crystal's structure or ground state is in some doubt; see the notes after the results.", "values": {"conductivity_W_per_m_K": 15, "conductivity_by_axis_W_per_m_K": {"a": 11, "b": 21, "c": 13}, "principal_conductivities_W_per_m_K": [11, 13, 21], "isotopically_pure_conductivity_W_per_m_K": 15, "conductivity_in_100_nm_grains_W_per_m_K": 8.5, "conductivity_by_axis_within_one_100_nm_grain_W_per_m_K": {"a": 5.0, "b": 14, "c": 6.2}, "frequency_below_which_heat_is_carried_in_100_nm_grains_cm-1": {"50%": 81, "90%": 250}, "percent_of_heat_by_the_lowest_three_branches_in_100_nm_grains": 50, "lattice_thermal_diffusivity_mm2_per_s": 6.3, "isochoric_heat_capacity_MJ_per_m3_K": 2.36, "heat_carriers": {"median_free_path_nm": 60, "median_speed_km_per_s": 2.9, "median_lifetime_ps": 24, "percent_of_heat_capacity_that_carries_half_the_heat": 1.6}, "frequency_below_which_heat_is_carried_cm-1": {"50%": 55, "90%": 214}, "percent_of_heat_by_frequency_cm-1": {"0 to 50": 44, "50 to 100": 31, "100 to 150": 7, "150 to 200": 5, "200 to 250": 7, "250 to 300": 2, "over 300": 4}, "percent_of_heat_by_branch": {"1": 19, "2": 29, "3": 18, "4": 6, "5": 5, "6": 1, "7 to 24": 21}, "modes_that_carry_the_most_heat": [{"branch": 3, "at": "q = (1/5, 0, 0)", "equivalent_wavevectors": 2, "frequency_cm-1": 38, "speed_km_per_s": 5.9, "lifetime_ps": 120, "percent_of_heat": 2.6}, {"branch": 3, "at": "q = (0, 0, 1/9)", "equivalent_wavevectors": 2, "frequency_cm-1": 36, "speed_km_per_s": 6.0, "lifetime_ps": 97, "percent_of_heat": 2.5}, {"branch": 2, "at": "q = (0, 1/15, 1/9)", "equivalent_wavevectors": 4, "frequency_cm-1": 26, "speed_km_per_s": 4.4, "lifetime_ps": 93, "percent_of_heat": 2.3}, {"branch": 3, "at": "q = (0, 1/15, 0)", "equivalent_wavevectors": 2, "frequency_cm-1": 36, "speed_km_per_s": 4.9, "lifetime_ps": 93, "percent_of_heat": 1.8}, {"branch": 3, "at": "q = (1/5, 0, −1/9)", "equivalent_wavevectors": 2, "frequency_cm-1": 49, "speed_km_per_s": 6.1, "lifetime_ps": 61, "percent_of_heat": 1.5}, {"branch": 2, "at": "q = (0, 0, 1/9)", "equivalent_wavevectors": 2, "frequency_cm-1": 18, "speed_km_per_s": 2.9, "lifetime_ps": 250, "percent_of_heat": 1.5}, {"branch": 2, "at": "q = (0, 1/15, 0)", "equivalent_wavevectors": 2, "frequency_cm-1": 25, "speed_km_per_s": 3.6, "lifetime_ps": 140, "percent_of_heat": 1.4}, {"branch": 3, "at": "q = (0, 1/15, 1/9)", "equivalent_wavevectors": 4, "frequency_cm-1": 53, "speed_km_per_s": 5.2, "lifetime_ps": 42, "percent_of_heat": 1.4}], "heat_capacity_weighted_anharmonic_linewidth_percent_of_frequency": 0.96, "cubic_forces_at_classical_thermal_displacements_percent_of_harmonic": 21, "four_phonon_percent_of_heat_carrying_phonons_scattering": 9, "tunnelling_percent_of_conductivity": 1}, "structure": {"cell": {"a": 11.229, "b": 3.363, "c": 5.952, "beta": 99.67}, "sites": [["Mg", "2a", 0, 0, 0], ["Mg", "2a", 0.2581, 0, 0.7583], ["Cd", "2a", 0.5074, 0, 0.5137], ["Cd", "2a", 0.7488, 0, 0.2342], ["O", "2a", 0.0811, 0, 0.7308], ["O", "2a", 0.3088, 0, 0.4593], ["O", "2a", 0.549, 0, 0.1668], ["O", "2a", 0.8222, 0, 0.9148]], "relaxed_in": "r²SCAN", "starting_structure": "a calculated one from the Alexandria database"}, "ground_state": {"method": "r²SCAN", "program": "dft", "energy_above_hull_meV_per_atom": 121, "magnetic_order": "none"}, "notes_on_the_results": {"notes": ["The direction of the lowest principal value lies 10° from the normal to b and c.", "The conductivity would be 11% higher without four-phonon scattering, and 4% lower in the relaxation-time approximation.", "Our own correction for the longest sound waves, which phono3py's mesh samples poorly, gives 11% of the conductivity.", "By the fitted force constants, the lowest optical mode at Γ is 59 cm⁻¹, moving the atoms mostly along b, with 90% of its kinetic energy on Cd (47% on Cd2 and 44% on Cd1); and the lowest mode of the waves that double the cell, at the zone-boundary point q = (1, 0, 0), is 49 cm⁻¹, moving the atoms mostly along b, with 85% of its kinetic energy on Cd (80% on Cd2) and 12% on O. A mode can be low because its atoms are heavy, so these shares needn't show which atom is held most loosely.", "A separate calculation of its harmonic spectrum, by frozen waves, found no imaginary mode at its own wavevectors.", "The remaining notes are on the crystal's structure and ground state.", "Another structure of this formula, one from OQMD in space group R-3m, lies 62 meV per atom below the crystal."]}, "run_times": {"this_property": ["Drawing of randomly displaced supercells: 2 s on 4 vCPUs (AMD EPYC).", "r²SCAN single point, 146 runs: from 8 s (24 atoms, 15 k-points) to 32 s (40 atoms, 12 k-points) on 4 vCPUs (AMD EPYC), summing to 47 min.", "r²SCAN single point, 36 runs: from 8 s (40 atoms, 15 k-points) to 17 s (40 atoms, 18 k-points) on 16 vCPUs (AMD EPYC), summing to 6.8 min.", "r²SCAN DFPT permittivity and Born charges with their ground state (8 atoms, 216 k-points, further k-points of its own for the field's response): 75 s on 16 vCPUs (AMD EPYC).", "phono3py and FourPhonon, phonon Boltzmann transport with three-phonon scattering and randomly sampled four-phonon processes, after a fit of force constants to given forces (8 atoms, 1,350 three-phonon q-points): 7.1 min on 16 vCPUs (AMD EPYC).", "Together these used 7.2 vCPU-hours."]}}